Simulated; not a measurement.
{"formula": "IrPdZn6", "space_group": "Pmm2", "property": "optical response and colour of a metal", "method": {"name": "r²SCAN", "program": "dft", "known_error": "In our tests on 21 metals, its reflectance near 633 nm missed the measured one by 4 percentage points in the median, but by 19 to 28 in copper, TiN and AuAl₂, and in an earlier test by 38 in VN."}, "notes": ["The spectrum is that of independent particles, without local fields or spin–orbit coupling. The free electrons' damping isn't calculated, but taken as 0.1 eV. The transitions between bands are smeared by 0.1 eV, and their lifetimes, which would smooth peaks and dips, are left out.", "A reflectance is a flat surface's at normal incidence, and the colour is that of its mirror reflection in daylight. They and ε are means over polarisations. The film is free-standing and has that mean ε, and the sunlight is AM1.5G. The sphere is far smaller than the wavelength, and a value for a range is a mean over photon energy.", "The lowest plasmon is taken as the first energy at which ε₁ rises through zero with an ε₂ under 2, or under 5 if that zero is sharp. The strongest peak of energy loss can lie far higher. Over 8 eV ε₁ often grazes zero, so the plasmon can be many eV wide, and another zero could have counted. Its energy hasn't been tested against measurement."], "structure": {"cell": {"a": 4.301, "b": 5.289, "c": 4.842}, "sites": [["Ir", "1a", 0, 0, 0], ["Pd", "1d", 0.5, 0.5, 0.331], ["Zn", "1b", 0, 0.5, 0.0176], ["Zn", "1c", 0.5, 0, 0.3027], ["Zn", "2g", 0, 0.242, 0.5057], ["Zn", "2h", 0.5, 0.2528, 0.8243]], "relaxed_in": "r²SCAN", "starting_structure": "a calculated one from the Open Quantum Materials Database"}, "values": {"unscreened_plasma_energy_of_free_electrons_eV": 5.69, "least_unscreened_plasma_energy_over_polarisations_eV": 3.97, "polarisation_of_plasmon_and_onset": "along a", "lowest_plasmon_eV": 14.56, "interband_onset_eV": null, "reflectance_percent": {"450 nm": 52, "550 nm": 56, "633 nm": 62, "650 nm": 63}, "permittivity_at_633_nm": {"ε1": -7.3, "ε2": 17}, "interband_ε2": {"0.5 eV": 55, "0.75 eV": 46, "1 eV": 33, "1.25 eV": 25, "1.5 eV": 23, "2 eV": 16, "3 eV": 11, "5 eV": 8.0}, "plasmonic_quality_−ε1/ε2_at_633_nm": 0.43, "colour_CIELAB": {"L*": 80, "a*": 0, "b*": 5, "C*": 5}, "sunlight_absorbed_by_an_opaque_piece_percent": 36, "daylight_through_a_10_nm_film_percent": 27, "width_of_hyperbolic_range_eV": 0.0, "absorption_of_a_small_sphere_in_water_um2_per_um3": {"400 to 700 nm": 19, "700 to 1350 nm": 4.4}, "mean_interband_ε2_from_800_to_2500_nm": 36}, "ground_state": {"method": "r²SCAN", "program": "dft", "energy_above_hull_meV_per_atom": 14, "magnetic_order": "none"}, "notes_on_the_results": {"notes": ["The free electrons' plasma energy is 5.69 eV (7.4 along a, 4.0 along b and 5.2 along c). The plasmon is given for light polarised along a, where the crystal conducts best. That polarisation's ε₁ first rises through zero at 3.99 eV, but with an ε₂ of 8.5 that is too damped to count as a plasmon. The lowest zero that is sharp, or has little loss, is the plasmon at 14.56 eV.", "Up to 8 eV, the mean ε₂ of the transitions between bands has a local peak of 60 at 0.6 eV. For light polarised along a, the ε₂ of the transitions between bands is already over 1 at 0.3 eV, the lowest energy that is looked at, so no onset is given. A clear window, in which it stays under 1 just above the plasmon, is looked for only where the plasmon lies under 5 eV.", "At 633 nm, by axis, ε is −9.0 + 12i along a, −11 + 21i along b and −2.3 + 18i along c. Depending on the polarisation, it reflects 64% along a, 66% along b and 55% along c, a contrast of 11 points.", "The absorption of a small sphere of it in water has no strong, clear peak between 0.5 and 5 eV, but rises to 66 μm² per μm³ by 5 eV. The sphere's plasmon needs ε₁ near −3.5 and a small ε₂.", "From 2.81 eV to 3.87 eV, ε₁ is negative for one polarisation and positive for another, and that is the widest of several such stretches. But to count as hyperbolic it has to be larger in size than ε₂ in both, and no such range is 0.05 eV wide. Within that stretch it comes nearest at 3.04 eV, where ε is −2.1 + 8.8i along a, −1.2 + 9.0i along b and 2.0 + 15i along c."]}, "run_times": {"this_property": ["r²SCAN single point with independent-particle optics (8 atoms, 560 k-points, 280-point k-mesh for the optics, 101 bands, k·p interpolation between the k-points): 82 s on 4 vCPUs (AMD EPYC)."]}}